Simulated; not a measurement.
{"fragment": "Co(CO)3(NO)", "formula": "CoC3NO4", "covered_by": "CH3*, 4 in the cell, or 4.4 a nm²", "face": "CoAl(110)", "about": "Part of a network of reactions for the thermal atomic layer deposition of CoAl on itself. The slab was cut from the crystal at rev-vdW-DF2's lattice (a = 2.839 Å), and is 6.2 Å thick, with its lowest 50% of atoms held and Al and Co outermost. It's the face that NiAl and RhAl have lowest in rev-vdW-DF2, and its surface energy is 5% above that of CoAl's own lowest, (210), at the middle of the film's range of chemical potentials. In rev-vdW-DF2's tests of this slab with Cl, CO and an adatom, a finer k-mesh than the energies' moved an energy of adsorption by up to 0.02 eV (0.8%), a wider cell (where the site was the same) by 0.006 eV (0.3%), and more held layers by 0.04 eV (1.9%), where the percentages are of those energies' mean size. The clean slab has no moment in rev-vdW-DF2, but r²SCAN+rVV10 has a magnetic state that is 41 meV an atom lower, which isn't used.", "method": "Plane-wave PAW DFT in our DFT code. rev-vdW-DF2 made the structures and vibrations, from starts that learned potentials proposed, and r²SCAN+rVV10, optB88-vdW and RPBE are single points on those structures. optB88-vdW is close kin to rev-vdW-DF2, so their agreement shows little. RPBE has no dispersion, so it binds large fragments too weakly, to the slab and to each other. A star marks what is adsorbed. Energies are electronic, with no zero-point energy unless they say so. PET-MAD ran with D3 dispersion. The slab is Al32Co32, with its lowest 32 atoms held, in a cell of 0.91 nm² by 25 Å, with a dipole correction. Its k-mesh is 2×2 shifted for structures and 3×3 shifted for energies, which are extrapolated from a Gaussian smearing of 0.2 eV. Each energy had a search for lower electronic states. rev-vdW-DF2's also tested for a magnet, and the other methods have spin only where it found one. In a bond or a structure the slab's atoms are marked (s) and the layer's (l), and z is from the slab's highest atom under the layer alone. Atoms count as bonded within 1.22 times the sum of their covalent radii plus 0.1 Å, and hollows of different stacking aren't told apart. Wavenumbers are with the slab held still, so by the reduced mass the stretch of a bond to one of its atoms is too low, by up to about half where that atom is much the lighter. The layer is held still too, so the stretch of a heavy atom's bond to one of its light atoms can be several times too low. The layer's copies are spectators, and whatever the equation names is added to them. Every structure has that same count, which stay whole on the slab but are arranged anew, and its energy is taken against the layer alone, as its own search arranged it, which needn't be the lowest way. What is added can squeeze the spectators into the rest of a small cell, which can cost more than on a wide face at this coverage. Only a metal atom that is added, bare or in a complex, may bond to spectators, and not if one of its ligands is their like. Any other bond to one counts as another species, and so as another step. Whether such a layer would form, or last at a process's temperature, isn't tested here.", "the_layer_alone_in_rev-vdW-DF2": {"copies_by_their_bonds": {"C to 1 Al and 2 Co": 4}}, "known_errors": ["Against 9 binding energies of H, O and small molecules on Ru, Rh and Ir, derived from measurements, the mean absolute error was 0.33 eV (29% of the mean size) in rev-vdW-DF2, 0.49 (43%) in r²SCAN+rVV10, 0.33 (29%) in optB88-vdW and 0.29 (25%) in RPBE. In rev-vdW-DF2, all of them were too strong. RPBE's error is mostly that of NH₃ and two alkanes, which it binds too weakly or not at all. In rev-vdW-DF2, 7 differences between them of over 0.2 eV (0.61 on average) were 25% off, and 100% had the right sign. So rev-vdW-DF2 missed our pass mark (0.2 eV and 25%, with differences under 50% off and 85% right in sign). Trends between faces are barely tested. No measured case had a halogen, a precursor or a large ligand, or was on Mo or a compound.", "In all 26 whole reactions that were checked against tabulated enthalpies (of metal halides, carbonyls and RuO₄), all four methods put the way from the gaseous precursor to the film too far uphill, by a mean 1.6 to 1.9 eV a molecule (47% to 57% of the mean size). Their spread doesn't show this error, and how it's shared among the steps is unknown.", "That check is of clean faces. Among spectators only two values were checked, water's binding among O on Ru and CO's barrier to burning among O on Rh (with 0.44 of a layer, against the measured 0.5), and the mean absolute error was 0.18 eV (20% of the mean size) in rev-vdW-DF2, 0.33 (37%) in r²SCAN+rVV10, 0.18 (21%) in optB88-vdW and 0.27 (30%) in RPBE. These are too few for a pass.", "A lower arrangement may exist. A fragment that is no step's reactant has seldom had such a start.", "Of 161 random states and tops on covered faces, a search twice as long from another seed found one lower by over 0.1 eV for 29 (18%), by 1.12 eV at most, and only a higher one for 25. It found one for 1 of the 2 that had none.", "In 14 random cases with no spin in the narrower cells, VASP's r²SCAN+rVV10 gave the saddles' heights over their two ends within 0.008 eV of this program's on average (1.0% of their mean size), and 0.04 eV at worst."], "search": "The learned potential PET-MAD relaxed 56 starts, and then 32 changes to the lowest. The starts brought the free molecule down onto the layer or into a hole in it, or took its poses from the clean face, so a lower form may lie behind a barrier. Another learned potential relaxed the lowest again. DFT relaxed 5 of the proposed structures.", "reaction": "Co(CO)3(NO)(g) → Co(CO)3(NO)*", "its_energy_eV": {"covered": {"rev-vdW-DF2": -2.4, "r²SCAN+rVV10": -2.8, "optB88-vdW": -2.64, "RPBE": -0.42, "range": "2.38 eV, 115% of their mean size (0.40 eV without RPBE)", "signs": "agree"}, "clean": {"rev-vdW-DF2": -2.85, "r²SCAN+rVV10": -3.2, "optB88-vdW": -2.87, "RPBE": -1.1}}, "rise_from_the_clean_face_eV": {"rev-vdW-DF2": 0.44, "r²SCAN+rVV10": 0.4, "optB88-vdW": 0.23, "RPBE": 0.67, "range": "0.44 eV, 101% of their mean size (0.21 eV without RPBE)", "signs": "agree"}, "entrance": {"about": "A rough estimate of what it costs to get through the layer. PET-MAD pressed the molecule through the layer onto the slab and lifted it off in several ways, and DFT relaxed only the highest point of the lowest one or two, with the height of its centre held and springs that keep its bonds from stretching far, which can raise it. A point whose layer then moved by over 0.8 Å is passed over, so the easiest way in may be lower. It lay 2.1 Å from the slab. That is no saddle, it includes any rearranging of the layer, and the factor has no entropy. The layer moved by up to 0.3 Å in that relaxation, so a point further in may lie higher.", "above_the_free_molecule_eV": {"rev-vdW-DF2": 0.4, "r²SCAN+rVV10": 0.35, "optB88-vdW": 0.22, "RPBE": 1.78, "range": "1.56 eV, 227% of their mean size (0.18 eV without RPBE)", "signs": "agree"}, "°C": [200, 300, 400], "log10_Boltzmann_factor": {"rev-vdW-DF2": [-4.2, -3.5, -3.0], "r²SCAN+rVV10": [-3.8, -3.1, -2.7], "optB88-vdW": [-2.3, -1.9, -1.7], "RPBE": [-19.0, -15.7, -13.3], "range": [16.7, 13.8, 11.6], "range_without_RPBE": [1.9, 1.6, 1.3]}}, "in_rev-vdW-DF2": {"bonded": "Co to 1 Al and 2 Co; C to 1 Co; N to 2 Al and 1 Co; O to 1 Al and 1 Co", "bonded_on_the_clean_face": "Co to 2 Al and 2 Co; C to 1 Co; N to 1 Al and 1 Co; O to 1 Al and 1 Co", "bonds_to_the_slab_Å": {"Co1–Co(s)": [2.46, 2.8], "Co1–Al(s)": [2.77], "C2–Co(s)": [1.81], "N8–Al(s)": [1.84, 2.42], "N8–Co(s)": [1.86], "O9–Al(s)": [1.83], "O9–Co(s)": [2.16]}, "own_bonds_Å": {"Co1–C2": 2.11, "C2–O3": 1.19, "Co1–C4": 1.75, "C4–O5": 1.16, "Co1–C6": 1.75, "C6–O7": 1.15, "Co1–N8": 1.86, "N8–O9": 1.49}, "bader_charge_e": -2.15, "bader_charges_e": {"Co1": 0.55, "C2": 0.68, "O3": -1.13, "C4": 0.82, "O5": -1.13, "C6": 0.98, "O7": -1.1, "N8": -0.92, "O9": -0.89}, "work_function_eV": {"the_layer_alone": 3.79, "with_it": 5.09}, "wavenumbers_cm-1": "47 57 70 82 87 109 136 174 208 261 321 372 395 397 409 446 476 502 507 548 565 571 677 755 1756 1935 2023", "to_the_nearest_spectators_Å": ["O9–H(l) 2.12", "O5–H(l) 2.40", "O3–H(l) 2.54"], "structure_Å": "Co1 0.00 0.00 2.11; C2 1.28 1.66 1.86; O3 1.68 2.23 2.81; C4 -1.43 0.65 2.89; O5 -2.36 0.84 3.57; C6 0.70 -0.49 3.64; O7 1.16 -0.86 4.64; N8 0.91 -1.28 1.12; O9 1.20 -2.71 1.44; Al(s) -1.32 1.36 0.09; Co(s) 1.15 1.51 0.05; Co(s) -0.42 -0.90 -0.13; Al(s) 2.17 -0.80 -0.12; Al(s) 0.25 -3.32 -0.01; Co(s) 2.82 -3.22 0.10; H(l) 0.95 -4.60 2.36; H(l) -4.06 1.01 1.89; H(l) 3.11 4.14 1.93"}, "doubts": ["Some of these results are doubtful; see the notes after them."], "notes_on_the_results": {"doubts": ["In rev-vdW-DF2 3 of 6 starts of Co(CO)3(NO)* on the clean face didn't stay as they were. The lowest of those became CoN(CO)3* + O*, 1.91 eV below the given state, which may be short-lived."]}, "run_times": ["a search for a fragment's layers with the learned potential PET-MAD (116 atoms): 4,839 s on 16 vCPUs (AMD EPYC).", "anneals by molecular dynamics, and relaxations with a learned potential, and not DFT (80 atoms): 53 s on one shared H100.", "relaxations with a learned potential, and not DFT, 2 runs (80 to 89 atoms): 2 to 5 s each on one shared H100.", "rev-vdW-DF2 relaxation of a slab in our DFT code, 10 runs (80 to 89 atoms): 44 to 417 s each on 16 vCPUs (AMD EPYC).", "rev-vdW-DF2 single point on a slab in our DFT code, with a search for lower electronic states, 6 runs (80 to 89 atoms): 17 to 960 s each on 16 vCPUs (AMD EPYC, Intel Xeon).", "a search for a fragment's poses with the learned potential PET-MAD (73 atoms): 1,857 s on 16 vCPUs (AMD EPYC).", "a search for a fragment's poses among spectators with the learned potential PET-MAD (89 atoms): 782 s on 16 vCPUs (Intel Xeon).", "r²SCAN+rVV10 single point on a slab in our DFT code, with a search for lower electronic states, 3 runs (80 to 89 atoms): 93 to 231 s each on 16 vCPUs (AMD EPYC, Intel Xeon).", "optB88-vdW single point on a slab in our DFT code, with a search for lower electronic states, 3 runs (80 to 89 atoms): 32 to 36 s each on 16 vCPUs (AMD EPYC).", "RPBE single point on a slab in our DFT code, with a search for lower electronic states, 3 runs (80 to 89 atoms): 38 to 69 s each on 16 vCPUs (Intel Xeon).", "rev-vdW-DF2 force constants of an adsorbate by finite differences in our DFT code, 2 runs (89 atoms): 248 to 491 s each on 16 vCPUs (AMD EPYC).", "rev-vdW-DF2 relaxation with a molecule's height held in our DFT code, with the learned potential PET-MAD choosing the steps, 2 runs (89 atoms): 126 to 206 s each on 16 vCPUs (AMD EPYC)."]}